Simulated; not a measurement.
{"material": "amorphous Zr₆₁Sr₃₉ oxynitride with 48% N", "family": "amorphous high-κ oxides", "design": {"base": "Zr", "second": "Sr", "second_percent": 39, "third": null, "third_percent": 0, "fourth": null, "fourth_percent": 0, "nitrogen": 48}, "nominal_atomic_percent": {"N": 27.12, "O": 29.38, "Sr": 16.97, "Zr": 26.54}, "method": "The learned potential PET-MAD-S 1.6 cooled 6 melts of about 100 atoms (starting temperature 4100 to 4500 K) at 89 to 98 K/ps, with its pressure corrected to DFT's, to 45% of their starting temperature, and then to 300 K in a few ps. r²SCAN+rVV10 then relaxed each glass's atoms and volume at 0 K. Springs kept the hot anions from pairing. So fast a quench leaves more disorder than a real glass has, and the composition may really crystallise or unmix. VASP then calculated the cells in r²SCAN+rVV10 at one k-point, without spin. A cell counts as relaxed if no force is over 0.15 eV/Å. A learned potential proposes how the ions follow a strain or a field, and directions in which it slides are pinned. That can leave one cell's modulus a fifth too high. The moduli are Voigt's averages, an upper bound. Neighbours are counted within 1.32 times the cation's usual distance to its three nearest anions, and their means are over the cations. The mean bond length averages each kind of bond's median. The formation energy is from the elements' crystals and molecules, whose runs had their own cutoff and k-meshes, with no correction. The electrons' responses are plain r²SCAN's. The spectrum is of independent electrons on a finer mesh, with the empty bands raised by HSE06's shift. Tauc's line is fitted where α is 30,000 to 200,000 per cm, and no gap is given where it ends well below the cells' lowest transitions. The index is at 633 nm, from ε∞ in a finite field, with that spectrum's dispersion.", "check_against_measurements": {"summary": "Against measurements on dense films and bulk glasses of oxides and oxynitrides, this method's mean error, and its root-mean-square error in a change, were: density 1% low and 5% (45 cases); Young's modulus 18% low and 21% (29 cases); index 1% high and 3% (34 cases); dielectric constant κ 3% low and 37% (76 cases); Tauc gap 13% low and 23% (31 cases, and 1 with no value). Over amorphous materials of all sorts, they were 1% high and 2% for 50 bond lengths, and 1% high and 13% for 53 coordination numbers. No formation energy or thermal conductivity was compared.", "properties": {"density": {"bar": "met", "least_change_taken_as_resolved": "12%"}, "Young's modulus": {"bar": "missed, with an error in a change of 21% (23% among films), against a bar of 11% and 64% for predicting no change", "least_change_taken_as_resolved": "26%"}, "refractive index": {"bar": "missed, with an error in a change of 4.1% among films, against a bar of 3.5% and 19% for predicting no change", "least_change_taken_as_resolved": "7%"}, "dielectric constant κ": {"bar": "missed, with an error in a change of 37% (45% among films), against a bar of 15% and 90% for predicting no change", "least_change_taken_as_resolved": "57%"}, "Tauc gap": {"bar": "missed, with an error in a change of 23%, against a bar of 9% and 39% for predicting no change", "least_change_taken_as_resolved": "26%"}, "mean bond length": {"bar": "missed, with an error in a change of 2.7% among films, against a bar of 2% and 22% for predicting no change", "least_change_taken_as_resolved": "4%"}, "mean coordination number": {"bar": "missed, with an error in a change of 13% (15% among films), against a bar of 10% and 69% for predicting no change", "least_change_taken_as_resolved": "17%"}}}, "known_limit": "In the comparison with measurements, five of nine films with much La or Zr had a calculated κ of 1.6 to 1.8 times the measured one, though two of LaLuO₃ had a third too little. So a rise in κ that comes from adding either may not be real.", "density_g_per_cm3": {"mean": 4.921, "standard_error": 0.043, "cells": 6}, "youngs_modulus_gpa": {"mean": 84.802, "standard_error": 4.27, "cells": 6}, "refractive_index": {"mean": 2.304, "standard_error": 0.007, "cells": 4}, "static_dielectric_constant": {"mean": 19.829, "standard_error": 1.056, "cells": 4}, "tauc_gap_ev": {"mean": 3.038, "standard_error": 0.08, "cells": 4}, "mean_coordination": {"mean": 5.565, "standard_error": 0.048, "cells": 6}, "mean_bond_length_angstrom": {"mean": 2.33, "standard_error": 0.011, "cells": 6}, "formation_energy_ev_per_atom": {"mean": -2.494, "standard_error": 0.015, "cells": 6}, "reuss_lower_bound_on_youngs_modulus_gpa": 69.255, "neighbours": {"N": {"Sr": {"number": 1.494, "median_distance_angstrom": 2.717}, "Zr": {"number": 2.981, "median_distance_angstrom": 2.138}}, "O": {"Sr": {"number": 2.08, "median_distance_angstrom": 2.534}, "Zr": {"number": 2.023, "median_distance_angstrom": 2.117}}, "Sr": {"N": {"number": 2.396, "median_distance_angstrom": 2.717}, "O": {"number": 3.624, "median_distance_angstrom": 2.534}}, "Zr": {"N": {"number": 3.038, "median_distance_angstrom": 2.138}, "O": {"number": 2.239, "median_distance_angstrom": 2.117}}}, "spectrum": {"note": "Near and below the gap it includes the defect states that so fast a quench leaves.", "photon_energy_ev": [2.0, 2.5, 3.0, 3.5, 4.0, 4.5, 5.0, 5.5, 6.0], "epsilon_2": [0.0, 0.0, 0.023, 0.479, 1.505, 2.842, 4.049, 4.765, 5.319]}, "notes_on_the_results": {"remarks": ["HSE06's highest filled and lowest empty levels at Γ, which may be a defect's, lie 2.63, 3.05, 2.64, 3.17 eV apart in the cells. It puts the six levels on each side of the gap 0.77 eV further apart, on average, than r²SCAN does.", "Tauc's line is fitted to the cells' mean r²SCAN spectrum of independent electrons, raised by that much, where α is 30,000 to 200,000 cm⁻¹. α first reaches 10,000 cm⁻¹ at 3.20 eV and 100,000 cm⁻¹ at 3.95 eV.", "The cells' own indices are 2.296, 2.297, 2.326, 2.297, and those cells' mean density is 4.906 g/cm³."]}, "run_times": ["melt and quench on the learned potential PET-MAD-S 1.6 (with VASP's single points, to correct its pressure), 6 runs (97 to 103 atoms): 8,177 to 8,749 s each on 4 vCPUs (AMD EPYC).", "r²SCAN+rVV10 relaxation in VASP, 6 runs (97 to 103 atoms): 322 to 1,553 s each on 16 vCPUs (AMD EPYC, Intel Xeon).", "r²SCAN response to a field in VASP, 4 runs (97 to 103 atoms): 2,065 to 3,685 s each on 16 vCPUs (AMD EPYC, Intel Xeon).", "r²SCAN+rVV10 force constants in VASP, 4 runs (97 to 103 atoms): 1,009 to 1,291 s each on 16 vCPUs (AMD EPYC).", "r²SCAN+rVV10 elastic constants in VASP, 6 runs (97 to 103 atoms): 1,151 to 2,436 s each on 16 vCPUs (AMD EPYC).", "HSE06 levels in VASP, 4 runs (97 to 103 atoms): 272 to 480 s each on 16 vCPUs (AMD EPYC, Intel Xeon).", "r²SCAN optical spectrum in VASP, 4 runs (97 to 103 atoms): 1,164 to 2,558 s each on 16 vCPUs (AMD EPYC)."]}